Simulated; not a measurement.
{"material": "Hf0.5Zr0.5O2 with Al on 6.25% of the cation sites and Ta on 6.25% of the cation sites, as a (001) film at -2% biaxial strain", "wanted": "its permittivity, stiffness and piezoelectric constants", "series": ["Hf0.5Zr0.5O2 with 2 X on cation sites and 2 Ta on cation sites, in a cell of 32 formula units, as a (001) film at -2% strain: the element X changes", "Hf0.5Zr0.5O2 with 2 Al on cation sites and 2 Ta on cation sites, in a cell of 32 formula units, as a (001) film: the strain changes", "Fluorite oxides with 2 Al on cation sites and 2 Ta on cation sites, in a cell of 32 formula units, as a (001) film at -2% strain: the host changes"], "method": "Plane-wave PAW DFT in our DFT code, at 0 K, in a neutral periodic cell of 32 formula units, Hf14Zr14Al2Ta2O64, with a smooth cutoff centred at 570 eV (510 in HSE06). Structures were searched with the learned potential PET-MAD, and relaxed on the forces of r²SCAN+rVV10. The cations are in one fixed quasi-random arrangement. The search for the tetragonal phase leans against forms in which Hf and Zr lose their eighth bond, so such a form can lie lower. The film is a bulk cell with no surfaces, whose plane is held at this strain from the same composition's stress-free polar phase (positive is tensile). It can stretch and shear out of that plane. The other phases are clamped to that plane, each in the lowest of the orientations that fit it best. One that wasn't found may last in an orientation that fits less well. Values in r²SCAN, PBEsol and LDA are each relaxed again in that functional, on its own lattice. Gaps are between the last filled and the first empty level on four k-points that include Γ, after a search for lower electronic states, and HSE06's are on the r²SCAN+rVV10 structures. Optical permittivities and Born charges are by perturbation theory, on k-points that our DFT code refines. The ions' harmonic response, the stiffness and the Berry phases are by finite differences on the k-point (¼, ¼, ¼).", "definitions": "Permittivities are relative and at fixed strain, stiffnesses are at fixed field, and piezoelectric constants are the proper ones. All are those of one domain, with no part from moving walls, hopping defects or a change of phase. Axes 1, 2 and 3 are x, y and z, which lie along or near each cell's a, b and c. In the polar phase a is the long axis, and c points along the polarisation as counted from the fluorite structure. The tetragonal phase has a cell like the fluorite's, and its fourfold axis is that of its largest shift, which is usually a. d33f is along the normal of the film, with the plane across it clamped. A mean is a third of the trace. Stiffnesses are the slopes of the stress in the strained state, and C13 is that of σ3. The effective polar frequency is that at which one vibration with all the Born charges' strength would give the ions' part of the permittivity. The shifts are means along axis 3, for a field or a strain along it, and linearity is tested only there. Coordinations are Hoppe's effective ones.", "known_errors": ["Mean errors of r²SCAN+rVV10 against measurements at room temperature, with marks that were set beforehand: monoclinic and polar fluorites' static permittivity, 17% on 4 values (mark 25%); bulk yttria-stabilised zirconia's static permittivity, 21% on 4 values (mark 20%) and 44% on 1 change with doping, which misses; doped tetragonal and cubic films' static permittivity, 41% on 6 values (mark 25%), which misses; yttria-stabilised zirconia's optical permittivity, 9% on 1 value (mark 10%).", "For HfO2 and its alloys alone, the sizes were off by these amounts: static permittivity −31 to +145% (8 values).", "For ZrO2 and its alloys alone, the sizes were off by these amounts: static permittivity −11 to +27% (6 values); optical permittivity +9% (1 value).", "Laboratories differ by up to about half on these permittivities. Stiffnesses, piezoelectric constants, strained films and uncompensated vacancies weren't checked against measurements.", "Against denser k-meshes, in one or two doped cells, the semilocal permittivities, stiffnesses and e33 moved by 0.2% at most, and the shears' e by under 2%, but the one k-point splits tetragonal HfO2's two equal principal values by up to 6%.", "In 16 polar cells VASP, along our DFT code's patterns of shifts, differed on average by 2.9% in the ions' part of ε33, 3.7% in e33 and 0.6% in C33.", "In 3 doped hafnias, the standard deviation between two or three quasi-random arrangements was 0 to 2% in the monoclinic phase's mean static permittivity, 1 to 5% in the polar one's, 18 to 39% in the tetragonal one's and 7 to 43% in e33.", "In 5 doped zirconias, the standard deviation between two or three quasi-random arrangements was 0 to 1% in the monoclinic phase's mean static permittivity, 1 to 10% in the polar one's, 2 to 7% in the tetragonal one's and 3 to 32% in e33."], "doubts": ["Some of these results are doubtful; see the notes after them."], "phases": {"polar orthorhombic (Pca2₁)": {"mean_static_permittivity": {"r²SCAN+rVV10": 21.5, "r²SCAN": 22.2, "PBEsol": 23.1, "LDA": 21.8}, "static_permittivity_normal_to_the_film": {"r²SCAN+rVV10": 23.5, "r²SCAN": 24.3, "PBEsol": 24.5, "LDA": 23.0}, "static_permittivity_11_22_33": {"r²SCAN+rVV10": [18.8, 22.3, 23.5], "r²SCAN": [19.3, 23.0, 24.3], "PBEsol": [20.1, 24.6, 24.5], "LDA": [19.1, 23.3, 23.0]}, "mean_optical_permittivity": {"r²SCAN+rVV10": 4.89, "r²SCAN": 4.86, "PBEsol": 5.32, "LDA": 5.32}, "e33_C_per_m2": {"r²SCAN+rVV10": -0.87, "r²SCAN": -0.71, "PBEsol": -0.79, "LDA": -1.05}, "e31_C_per_m2": {"r²SCAN+rVV10": -1.26, "r²SCAN": -1.47, "PBEsol": -1.26, "LDA": -1.03}, "e32_C_per_m2": {"r²SCAN+rVV10": -1.73, "r²SCAN": -1.7, "PBEsol": -1.68, "LDA": -1.65}, "e15_C_per_m2": {"r²SCAN+rVV10": -0.18, "r²SCAN": -0.22, "PBEsol": -0.25, "LDA": -0.19}, "e24_C_per_m2": {"r²SCAN+rVV10": 0.7, "r²SCAN": 0.71, "PBEsol": 0.65, "LDA": 0.7}, "d33f_pm_per_V": {"r²SCAN+rVV10": -2.14, "r²SCAN": -1.75, "PBEsol": -2.01, "LDA": -2.59}, "C11_C22_C33_GPa": {"r²SCAN+rVV10": [442, 400, 410], "r²SCAN": [423, 400, 410], "PBEsol": [423, 386, 393], "LDA": [457, 404, 412]}, "C23_C13_C12_GPa": {"r²SCAN+rVV10": [151, 132, 189], "r²SCAN": [150, 125, 179], "PBEsol": [148, 131, 184], "LDA": [157, 144, 204]}, "C44_C55_C66_GPa": {"r²SCAN+rVV10": [94, 98, 134], "r²SCAN": [92, 93, 130], "PBEsol": [84, 88, 106], "LDA": [90, 96, 119]}, "gap_eV": {"r²SCAN+rVV10": 4.15, "r²SCAN": 4.17, "PBEsol": 3.65, "LDA": 3.64, "HSE06": 5.3}, "lattice_constants_A": {"r²SCAN+rVV10": [5.147, 4.898, 5.105], "r²SCAN": [5.168, 4.91, 5.117], "PBEsol": [5.138, 4.896, 5.1], "LDA": [5.089, 4.859, 5.061]}, "what_explains_them_in_r²SCAN+rVV10": {"angles_deg": [90.7, 89.4, 90.0], "volume_per_cation_site_A3": 32.17, "density_g_per_cm3": 8.412, "by_element": {"Al": {"coordination": 5.2, "bond_A": 1.916, "bader_charge_e": 2.6, "mean_born_charge_e": 3.42, "shift_against_O_pm_per_MV_per_cm": 0.37, "shift_against_O_pm_per_percent_of_strain": -1.71}, "Hf": {"coordination": 6.7, "bond_A": 2.112, "bader_charge_e": 2.72, "mean_born_charge_e": 5.24, "shift_against_O_pm_per_MV_per_cm": 0.74, "shift_against_O_pm_per_percent_of_strain": -0.67}, "Zr": {"coordination": 6.7, "bond_A": 2.127, "bader_charge_e": 2.69, "mean_born_charge_e": 5.32, "shift_against_O_pm_per_MV_per_cm": 0.79, "shift_against_O_pm_per_percent_of_strain": -0.8}, "Ta": {"coordination": 6.6, "bond_A": 2.03, "bader_charge_e": 3.04, "mean_born_charge_e": 6.15, "shift_against_O_pm_per_MV_per_cm": 0.56, "shift_against_O_pm_per_percent_of_strain": -0.4}, "O": {"coordination": 3.3, "bond_A": 2.096, "bader_charge_e": -1.36, "mean_born_charge_e": -2.61}}, "mean_stress_in_the_plane_GPa": -9.3, "anions'_mean_polar_shift_A": 0.28, "effective_polar_frequency_per_cm": 328, "ions'_part_of_the_permittivity_33": {"linear": 18.7, "between fields of ±1 MV/cm": 18.7}, "with_the_ions_clamped": {"e33_C_per_m2": 0.62, "C33_GPa": 457}, "ions'_part_of_e33_C_per_m2": {"linear": -1.49, "between strains of ±0.5%": -1.49}}}, "tetragonal (P4₂/nmc)": {"orientation": "It has its fourfold axis along the film's normal.", "mean_static_permittivity": {"r²SCAN+rVV10": 27.7, "r²SCAN": 26.2, "PBEsol": 28.7, "LDA": 29.0}, "static_permittivity_normal_to_the_film": {"r²SCAN+rVV10": 17.4, "r²SCAN": 17.2, "PBEsol": 18.4, "LDA": 18.2}, "static_permittivity's_principal_values": {"r²SCAN+rVV10": [17.4, 29.3, 36.6], "r²SCAN": [17.2, 26.3, 35.1], "PBEsol": [18.4, 29.7, 38.0], "LDA": [18.2, 31.2, 37.6]}, "mean_optical_permittivity": {"r²SCAN+rVV10": 4.81, "r²SCAN": 4.76, "PBEsol": 5.22, "LDA": 5.25}, "gap_eV": {"r²SCAN+rVV10": 4.27, "r²SCAN": 4.35, "PBEsol": 3.78, "LDA": 3.71, "HSE06": 5.4}, "lattice_constants_A": {"r²SCAN+rVV10": [5.147, 4.898, 5.258], "r²SCAN": [5.168, 4.91, 5.285], "PBEsol": [5.138, 4.896, 5.248], "LDA": [5.089, 4.859, 5.188]}, "share_of_Hf_and_Zr_with_eight_bonds_of_those_that_vacancies_allow": {"r²SCAN+rVV10": 0.36, "r²SCAN": 0.32, "PBEsol": 0.36, "LDA": 0.46}, "what_explains_them_in_r²SCAN+rVV10": {"angles_deg": [88.3, 90.0, 90.0], "volume_per_cation_site_A3": 33.13, "density_g_per_cm3": 8.17, "by_element": {"Al": {"coordination": 4.0, "bond_A": 1.795, "bader_charge_e": 2.59, "mean_born_charge_e": 3.23, "shift_against_O_pm_per_MV_per_cm": 0.47}, "Hf": {"coordination": 6.5, "bond_A": 2.118, "bader_charge_e": 2.73, "mean_born_charge_e": 5.21, "shift_against_O_pm_per_MV_per_cm": 0.48}, "Zr": {"coordination": 6.1, "bond_A": 2.117, "bader_charge_e": 2.69, "mean_born_charge_e": 5.3, "shift_against_O_pm_per_MV_per_cm": 0.5}, "Ta": {"coordination": 5.9, "bond_A": 2.003, "bader_charge_e": 3.03, "mean_born_charge_e": 6.11, "shift_against_O_pm_per_MV_per_cm": 0.46}, "O": {"coordination": 3.0, "bond_A": 2.084, "bader_charge_e": -1.36, "mean_born_charge_e": -2.59}}, "mean_stress_in_the_plane_GPa": -3.7, "anions'_mean_tetragonal_shift_along_a_b_c_A": [0.02, 0.01, 0.35], "effective_polar_frequency_per_cm": 273, "ions'_part_of_the_permittivity_33": {"linear": 12.8, "between fields of ±1 MV/cm": 12.8}}}, "monoclinic (P2₁/c)": {"orientation": "It has its long axis (when stress-free) along the film's normal and its twofold axis in the film's plane.", "mean_static_permittivity": {"r²SCAN+rVV10": 18.3, "r²SCAN": 18.7, "PBEsol": 19.1, "LDA": 18.2}, "static_permittivity_normal_to_the_film": {"r²SCAN+rVV10": 15.6, "r²SCAN": 15.9, "PBEsol": 16.2, "LDA": 15.4}, "static_permittivity's_principal_values": {"r²SCAN+rVV10": [15.3, 19.6, 20.0], "r²SCAN": [15.6, 20.1, 20.4], "PBEsol": [15.9, 20.5, 20.9], "LDA": [15.2, 19.4, 20.0]}, "mean_optical_permittivity": {"r²SCAN+rVV10": 4.76, "r²SCAN": 4.72, "PBEsol": 5.16, "LDA": 5.17}, "gap_eV": {"r²SCAN+rVV10": 4.06, "r²SCAN": 4.07, "PBEsol": 3.51, "LDA": 3.49, "HSE06": 5.16}, "lattice_constants_A": {"r²SCAN+rVV10": [5.147, 4.898, 5.324], "r²SCAN": [5.168, 4.91, 5.351], "PBEsol": [5.138, 4.896, 5.333], "LDA": [5.089, 4.859, 5.282]}, "what_explains_them_in_r²SCAN+rVV10": {"angles_deg": [97.6, 89.7, 90.0], "volume_per_cation_site_A3": 33.26, "density_g_per_cm3": 8.137, "by_element": {"Al": {"coordination": 5.4, "bond_A": 1.937, "bader_charge_e": 2.6, "mean_born_charge_e": 3.5, "shift_against_O_pm_per_MV_per_cm": 0.63}, "Hf": {"coordination": 6.6, "bond_A": 2.11, "bader_charge_e": 2.71, "mean_born_charge_e": 5.17, "shift_against_O_pm_per_MV_per_cm": 0.4}, "Zr": {"coordination": 6.5, "bond_A": 2.116, "bader_charge_e": 2.67, "mean_born_charge_e": 5.25, "shift_against_O_pm_per_MV_per_cm": 0.44}, "Ta": {"coordination": 6.6, "bond_A": 2.028, "bader_charge_e": 3.04, "mean_born_charge_e": 6.27, "shift_against_O_pm_per_MV_per_cm": 0.37}, "O": {"coordination": 3.3, "bond_A": 2.095, "bader_charge_e": -1.35, "mean_born_charge_e": -2.59}}, "mean_stress_in_the_plane_GPa": -7.6, "effective_polar_frequency_per_cm": 360, "ions'_part_of_the_permittivity_33": {"linear": 11.1, "between fields of ±1 MV/cm": 11.1}}}}, "changes": {"from": "Hf0.5Zr0.5O2 with Al on 6.25% of the cation sites and Ta on 6.25% of the cation sites, as a (001) film at 0% biaxial strain", "the polar phase's static permittivity normal to the film": {"r²SCAN+rVV10": -1.9, "r²SCAN": -2.5, "PBEsol": -1.6, "LDA": -1.2, "methods_agree_on_the_sign": "yes"}, "the polar phase's e33, in C/m²": {"r²SCAN+rVV10": 0.77, "r²SCAN": 0.9, "PBEsol": 0.76, "LDA": 0.62, "methods_agree_on_the_sign": "yes"}, "the polar phase's d33 with its plane clamped, in pm/V": {"r²SCAN+rVV10": 2.08, "r²SCAN": 2.46, "PBEsol": 2.16, "LDA": 1.72, "methods_agree_on_the_sign": "yes"}, "the monoclinic phase's static permittivity normal to the film, with its long axis (when stress-free) along the film's normal and its twofold axis in the film's plane": {"r²SCAN+rVV10": -0.5, "r²SCAN": -0.5, "PBEsol": -0.6, "LDA": -0.5, "methods_agree_on_the_sign": "yes"}}, "r²SCAN+rVV10_structure_of_the_polar_phase": {"cell_A": [[10.294, 0.0, 0.0], [0.0, 9.797, 0.0], [0.113, -0.132, 10.209]], "fractional_positions": {"Al": "0.9756 0.0118 0.9702; 0.4667 0.5059 0.4810", "Hf": "0.9812 0.9878 0.5069; 0.0161 0.7651 0.2521; 0.9876 0.4917 0.4992; 0.0205 0.2608 0.7462; 0.7302 0.7500 0.5012; 0.7350 0.2612 0.5020; 0.5148 0.7500 0.7439; 0.5166 0.7604 0.2497; 0.4824 0.4887 0.0051; 0.5172 0.2644 0.7492; 0.2662 0.9876 0.2489; 0.2316 0.7628 0.0032; 0.2329 0.7593 0.5013; 0.2312 0.2516 0.9976", "Zr": "0.0162 0.7642 0.7578; 0.9857 0.4876 0.0022; 0.0170 0.2512 0.2466; 0.7633 0.9882 0.7528; 0.7711 0.9865 0.2489; 0.7387 0.7592 0.0044; 0.7669 0.4901 0.2546; 0.7341 0.2529 0.0063; 0.4871 0.9900 0.9977; 0.4852 0.9889 0.5041; 0.2666 0.9877 0.7559; 0.2723 0.4911 0.7470; 0.2639 0.4918 0.2504; 0.2393 0.2595 0.4993", "Ta": "0.7703 0.4860 0.7543; 0.5165 0.2662 0.2598", "O": "0.8725 0.8629 0.8839; 0.8785 0.8492 0.6300; 0.8690 0.8518 0.3824; 0.8751 0.8420 0.1343; 0.9338 0.5843 0.8155; 0.8144 0.5829 0.5762; 0.9354 0.5886 0.3208; 0.8118 0.5797 0.0659; 0.8657 0.3528 0.8712; 0.8883 0.3567 0.6263; 0.8678 0.3532 0.3770; 0.8816 0.3487 0.1256; 0.9361 0.0902 0.8113; 0.8127 0.0889 0.5705; 0.9334 0.0864 0.3239; 0.8240 0.0791 0.0589; 0.6184 0.8840 0.8722; 0.6300 0.8887 0.6237; 0.6200 0.8996 0.3741; 0.6308 0.8985 0.1240; 0.6913 0.6535 0.8077; 0.5615 0.6445 0.5609; 0.6858 0.6641 0.3167; 0.5669 0.6597 0.0692; 0.6254 0.4026 0.8811; 0.6516 0.3861 0.6425; 0.6055 0.3999 0.3908; 0.6265 0.3946 0.1361; 0.6791 0.1573 0.8288; 0.5674 0.1609 0.5696; 0.6830 0.1738 0.3104; 0.5641 0.1626 0.0813; 0.3690 0.8494 0.8754; 0.3807 0.8489 0.6258; 0.3696 0.8573 0.3745; 0.3852 0.8518 0.1243; 0.4383 0.5851 0.8236; 0.3178 0.5859 0.5586; 0.4351 0.5896 0.3173; 0.3136 0.5857 0.0677; 0.3717 0.3501 0.8772; 0.3945 0.3617 0.6201; 0.3731 0.3583 0.3744; 0.3855 0.3453 0.1308; 0.4382 0.0864 0.8140; 0.3151 0.0863 0.5673; 0.4388 0.0999 0.3159; 0.3153 0.0829 0.0637; 0.1130 0.9071 0.8897; 0.1292 0.8982 0.6314; 0.1196 0.9010 0.3817; 0.1379 0.8878 0.1367; 0.1865 0.6671 0.8163; 0.0655 0.6633 0.5697; 0.1837 0.6633 0.3211; 0.0644 0.6586 0.0697; 0.1205 0.3978 0.8728; 0.1360 0.3979 0.6228; 0.1185 0.3947 0.3733; 0.1329 0.3893 0.1227; 0.1889 0.1664 0.8114; 0.0660 0.1633 0.5645; 0.1891 0.1633 0.3122; 0.0634 0.1488 0.0560"}}, "notes_on_the_results": {"doubts": ["In every method the tetragonal cell has distorted with the cell's own period, and only 32 to 46% of the Hf and Zr that could have eight bonds keep them. That can halve its permittivity."]}, "run_times": ["one phase's search with PET-MAD, and its r²SCAN+rVV10 relaxations in our DFT code, 6 runs (96 atoms): 214 to 753 s each on 8 vCPUs (AMD EPYC).", "one phase's r²SCAN+rVV10 relaxations in our DFT code as a clamped film, with starts and steps from PET-MAD, 3 runs (96 atoms): 154 to 1,233 s each on 8 vCPUs (Intel Xeon).", "r²SCAN+rVV10 relaxations and responses to fields and strains, for 3 phases, in our DFT code (96 atoms): 5,661 s on 16 vCPUs (Intel Xeon).", "the phases relaxed again in r²SCAN, in our DFT code, with steps from PET-MAD (96 atoms): 289 s on 8 vCPUs (Intel Xeon).", "r²SCAN relaxations and responses to fields and strains, for 3 phases, in our DFT code (96 atoms): 1,825 s on 16 vCPUs (AMD EPYC).", "the phases relaxed again in PBEsol, in our DFT code, with steps from PET-MAD (96 atoms): 169 s on 8 vCPUs (Intel Xeon).", "PBEsol relaxations and responses to fields and strains, for 3 phases, in our DFT code (96 atoms): 1,379 s on 16 vCPUs (AMD EPYC).", "the phases relaxed again in LDA, in our DFT code, with steps from PET-MAD (96 atoms): 210 s on 8 vCPUs (Intel Xeon).", "LDA relaxations and responses to fields and strains, for 3 phases, in our DFT code (96 atoms): 1,531 s on 16 vCPUs (Intel Xeon).", "HSE06 single points in our DFT code, with a search for lower electronic states (96 atoms): 30 s on one H100."]}